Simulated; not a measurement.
{"formula": "LaAu", "space_group": "Cmcm", "property": "Bader charges", "method": {"name": "r²SCAN, with Bader's analysis of the density", "program": "our DFT code", "known_error": "In our tests on over 100 crystals, our DFT code's and VASP's mean charges of an element differed by 0.01 e in the median, and by about 0.3 e at most, in perchlorates, where our DFT code's match a calculation with all the electrons."}, "notes": ["A Bader charge is not an oxidation state: in a salt it's usually smaller, and in an alloy it also counts how the atoms share the space.", "Our own script averages the atoms' charges, and gives any maximum of the density on a bond between two like atoms of a non-metal or metalloid to those atoms.", "Electrons between the atoms, as in an electride, count as an atom's unless the density has a maximum there.", "The values leave out spin–orbit coupling."], "structure": {"cell": {"a": 3.992, "b": 11.548, "c": 4.811}, "sites": [["La", "4c", 0, 0.1349, 0.25], ["Au", "4c", 0, 0.4128, 0.25]], "relaxed_in": "r²SCAN", "starting_structure": "a calculated one from the Materials Project"}, "values": {"mean_charges_e": {"La": 1.5, "Au": -1.5}, "mean_basin_volumes_Å3": {"La": 23.7, "Au": 31.8}}, "ground_state": {"method": "r²SCAN", "program": "our DFT code", "energy_above_hull_meV_per_atom": 0, "magnetic_order": "none"}, "run_times": {"this_property": ["Our DFT code, r²SCAN single point with Bader charges (4 atoms, 1,920 k-points): 15 s on 4 vCPUs (AMD EPYC)."]}}